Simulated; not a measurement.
{"formula": "NaPbYF6", "space_group": "P4_2nm", "property": "effective masses", "method": {"name": "r²SCAN without spin–orbit coupling or phonons, as the bare bands' conductivity masses, averaged over each edge's carriers at 300 K", "program": "The DFT code and BoltzTraP2 26.3.1"}, "notes": ["A carrier's mass is the harmonic mean over directions.", "The distance to the next band is the least at one k-point, among the states within 0.1 eV of the edge.", "Spin–orbit coupling on its heavy atoms can change the masses markedly.", "Values are capped at 50 mₑ. A heavier mass is only rough, and the interpolation's noise can make it far too light.", "The remaining notes are on the crystal's structure and ground state.", "The gap of a halide in r²SCAN is typically 25 to 35% too narrow, by our tests.", "With spin–orbit coupling a gap in r²SCAN is usually too narrow, so it needn't be nearer the real one than the gap without."], "caution": "Some of these results are doubtful; see the notes after them.", "values": {"electron_mass_mₑ": 1.6, "electron_masses_by_direction_mₑ": {"in the ab plane": 1.2, "along c": 4.2}, "electron_density_of_states_mass_mₑ": 4.0, "effective_density_of_conduction_states_at_300_K_per_cm3": 2e+20, "conduction_bottom_at": "R", "distance_to_the_next_conduction_band_eV": 0.0, "hole_mass_mₑ": 3.3, "hole_masses_by_direction_mₑ": {"in the ab plane": 2.2, "along c": "over 50"}, "hole_density_of_states_mass_mₑ": 12, "effective_density_of_valence_states_at_300_K_per_cm3": 1e+21, "valence_top_at": "R", "distance_to_the_next_valence_band_eV": 0.0}, "structure": {"cell": {"a": 5.311, "c": 10.969}, "sites": [["Na", "2a", 0, 0, 0], ["Pb", "2a", 0, 0, 0.3312], ["Y", "2a", 0, 0, 0.6645], ["F", "4c", 0.1796, 0.1796, 0.8216], ["F", "4c", 0.1955, 0.1955, 0.5188], ["F", "4c", 0.2082, 0.2082, 0.1624]], "relaxed_in": "r²SCAN", "starting_structure": "a calculated one from the Alexandria database"}, "ground_state": {"method": "r²SCAN", "program": "dft", "energy_above_hull_meV_per_atom": 98, "magnetic_order": "none"}, "notes_on_the_results": {"notes": ["Two bands meet at the conduction bottom, to within 5 meV.", "Holes, whose edge lies at R: 2.22 mₑ in the ab plane and 960 along c, with a harmonic mean of 3.32. Their density-of-states mass, with all bands and valleys, is 12.0 mₑ. Two bands meet at the edge, to within 5 meV.", "With spin–orbit coupling the valence top is at X, so the holes' masses may differ from these."], "on_the_method": {"known_error": "We have no test on bands as narrow as its holes', whose masses depend strongly on the functional, and whose real carriers often hop as small polarons."}}, "run_times": {"this_property": ["r²SCAN single point with band energies, 2 runs (18 atoms, 36 k-points): 18 s (bands at 1 k-point) and 26 s (bands at 30 k-points) on 4 vCPUs (Intel Xeon).", "r²SCAN single point with band energies, 4 runs (18 atoms, 36 k-points): from 12 s (bands at 158 k-points) to 33 s (bands at 320 k-points) on 16 vCPUs, summing to 89 s.", "BoltzTraP2, band interpolation and Boltzmann transport (18 atoms, 4 bands, 410 irreducible k-points): 6 s on 4 vCPUs (AMD EPYC).", "Together these used 27 vCPU-minutes."]}}